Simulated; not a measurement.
{"formula": "Na2Ni2NpSe4", "space_group": "P-1", "property": "relaxed structure and formation energy", "method": {"name": "r²SCAN", "program": "dft", "known_error": "On compounds of Pa to Cm in our tests, with or without rVV10, it missed over 50 measured formation enthalpies by 0.07 to 0.08 eV per atom and 147 volumes by 2.2% on average. Its competing phases and elements may have used any of our builds."}, "notes": ["A learned potential took the relaxation's first steps, and DFT finished it. No distortion of lower symmetry was looked for, except any that an order of spins or orbitals brings, so the crystal may be unstable against one.", "The values with spin–orbit coupling rest on a further run, with no atom moved and the spins started along c. All the others leave it out. With Pa to Cm we haven't tested the coupling's effect on the formation energy against measurement, and it can differ much between functionals and between programs.", "In our tests the cohesive energies of 22 transition metals missed by 0.4 eV per atom on average, and a compound carries its elements' errors in proportion.", "In our tests the cohesive energies of Th to Cm missed by up to 1 eV per atom.", "A label such as Se1 counts that element's sites, in the structure's order.", "The formation energy is relative to bcc Na, ferromagnetic fcc Ni, α-Np and trigonal Se.", "Our list of phases has no other structure of this formula, so none was compared.", "A partly filled 5f shell has several states in r²SCAN, and a calculation can end in one that is up to 0.1 eV per atom above the lowest, with another gap and another ranking of the magnetic orders. An order of the 5f electrons can distort a crystal far more here than it really does: in our tests it strained a cubic one by 3.5%.", "The moments on neptunium are the spins alone, without the orbital moment, which opposes the spin and is usually as large or larger. The real moments on neptunium, and their order, may be quite different, or they may vanish.", "Neptunium has no stable isotope, so this crystal is radioactive.", "r²SCAN can choose the wrong magnetic order, or give one to a crystal that really has none."], "caution": "Some of these results are doubtful; see the notes after them.", "structure": {"cell": {"a": 3.934, "b": 7.517, "c": 7.554, "alpha": 111.73, "beta": 91.2, "gamma": 104.9}, "sites": [["Na", "2i", 0.127, 0.2583, 0.5671], ["Ni", "2i", 0.3364, 0.6169, 0.0027], ["Np", "1a", 0, 0, 0], ["Se", "2i", 0.2014, 0.4203, 0.2015], ["Se", "2i", 0.4886, 0.9586, 0.2521]], "relaxed_in": "r²SCAN", "before_relaxation": {"source": "a calculated one from the Alexandria database", "space_group": "C2/m", "cell": {"a": 14.367, "b": 3.926, "c": 7.432, "beta": 111.42}, "sites": [["Na", "4i", 0.132, 0, 0.5686], ["Ni", "4i", 0.3133, 0, 0.002], ["Np", "2a", 0, 0, 0], ["Se", "4i", 0.2075, 0, 0.1964], ["Se", "4i", 0.4801, 0, 0.2519]]}}, "values": {"formation_energy_eV_per_atom": -1.077, "energy_above_hull_meV_per_atom": 72, "cohesive_energy_eV_per_atom": 3.96, "band_gap_eV": 0.46, "gap_is_direct": false, "least_direct_gap_eV": 0.52, "density_g_per_cm3": 5.98, "volume_Å3_per_atom": 22.09, "magnetic_order": "antiferromagnetic", "kind_of_order_is_decided_in_this_method": true, "net_moment_μB_per_formula_unit": 0.0, "formation_energy_with_spin_orbit_eV_per_atom": -1.068, "band_gap_with_spin_orbit_eV": 0.46, "dimensions_of_bonding": 3, "is_polar": false, "nearest_neighbours_Å": {"Ni–Se": 2.41, "Np–Se": 2.83, "Na–Se": 3.02}, "neighbours": {"Na": "7 Se at 3.02 to 3.40 Å and 1 Ni at 3.31 Å", "Ni": "4 Se at 2.41 to 2.48 Å and 2 Ni at 2.42 and 2.77 Å [NiSe₄ tetrahedron, angles 101 to 120°]", "Np": "6 Se (4 at 2.83 and 2 at 2.84 Å) [NpSe₆ octahedron]", "Se1": "3 Ni (1 at 2.41, 1 at 2.45 and 1 at 2.48 Å), 1 Np at 2.83 Å and 3 Na (1 at 3.02, 1 at 3.04 and 1 at 3.40 Å)", "Se2": "1 Ni at 2.47 Å, 2 Np at 2.83 and 2.84 Å and 4 Na at 3.11 to 3.25 Å"}, "shortest_distances_of_other_pairs_Å": {"Ni–Np": 3.36, "Na–Na": 3.49, "Np–Np": 3.93, "Na–Np": 3.95}, "lowest_mixture_of_other_formulas": [{"formula": "Na2NpSe3", "space_group": "C2/m", "share_of_atoms": 0.667, "formation_energy_eV_per_atom": -1.603, "structure_is_from": "Alexandria"}, {"formula": "Ni3Se2", "space_group": "R32", "share_of_atoms": 0.278, "formation_energy_eV_per_atom": -0.289, "structure_is_from": "the Materials Project"}, {"formula": "Ni", "share_of_atoms": 0.056}], "energy_above_that_mixture_meV_per_atom": 72}, "notes_on_the_results": {"notes": ["The hull is built from a list of measured and predicted phases of these elements, in the same method. Most of those were relaxed by a learned potential and then loosely by DFT, which in a few left the potential's cell as it was. Where a further search of such a phase's structure and magnetic order ended lower and lowers the hull, that result counts.", "The crystal's relaxation began in space group C2/m with 9 atoms in the primitive cell, and didn't keep that symmetry.", "Through its 7 Se, Na shares faces with 3 Na and 1 Np, edges with 4 Na, 3 Ni and 1 Np, and corners with 7 Ni and 6 Np. Through its 4 Se, Ni shares edges with 3 Na, 2 Ni and 2 Np, and corners with 7 Na, 2 Ni (Ni–Se–Ni 107°) and 1 Np. Through its 6 Se, Np shares faces with 2 Na, edges with 2 Na, 4 Ni and 2 Np, and corners with 12 Na and 2 Ni.", "Against the structure on which the magnetic orders were first compared, the lowest one's relaxation strains the crystal by up to 2.2% and shifts atoms by up to 0.12 Å.", "Its gap is called direct or indirect in the zone of the magnetic cell, which is twice as large as the crystal's primitive cell and folds its bands. r²SCAN puts the filled 5f levels of neptunium too high and the empty ones too low, so the real gap may be much wider than r²SCAN's.", "Spin–orbit coupling changes the gap by at most a third, and on average narrows the direct gaps by under a third of the least one, so the bands are taken not to be inverted by it. Its band edges weren't searched for again with spin–orbit coupling, so its gap with that may be too wide."]}, "run_times": {"relaxation_and_ground_state": ["The learned potential PET-OMat, first guess at the structure, which DFT may not use (9 atoms): 6 s on 4 vCPUs (AMD EPYC).", "r²SCAN single point (9 atoms, 60 k-points, spin-polarised): 59 s on 4 vCPUs (Intel Xeon).", "r²SCAN single point, 26 runs (spin-polarised): from 17 s (9 atoms, 200 k-points, light settings) to 10 min (18 atoms, 320 k-points) on 16 vCPUs, summing to 69 min.", "r²SCAN relaxation, 6 runs (spin-polarised): from 3.5 min (18 atoms, 320 k-points, 5 steps) to 9.4 min (18 atoms, 48 k-points, 12 steps) on 16 vCPUs, summing to 37 min.", "r²SCAN single point with band energies, 4 runs (18 atoms, spin-polarised): from 75 s (36 k-points, bands at 15 k-points) to 8.4 min (320 k-points, bands at 203 k-points) on 16 vCPUs (Intel Xeon), summing to 23 min.", "r²SCAN+SOC single point with band energies (18 atoms, 36 k-points, bands at 15 k-points): 14 min on 16 vCPUs (Intel Xeon).", "Together these used 39 vCPU-hours."]}}